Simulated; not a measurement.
{"formula": "Mg2Cd3Se5", "space_group": "I-4m2", "property": "point defect", "of": {"defect": "Mg on Cd's site", "site": ["Cd", "2a", 0, 0, 0]}, "method": {"name": "r²SCAN+rVV10 supercell at one k-point, searched from several starting structures in PBEsol, corrected for its size, and set against HSE06's band edges", "program": "VASP 6.6.1, with our DFT code for the band edges and the permittivity, and pydefect 0.10.1 for the correction"}, "notes": ["Charges from +2 to −2 were calculated, in a supercell of 50 atoms whose images lie 9.6 Å apart. There, at one mean-value k-point, away from Γ, VASP relaxed 15 defect structures with PBEsol, and then, with r²SCAN+rVV10, the best at each charge that the defect held. A relaxation stops, often at its first step in the second functional, once it is predicted to gain under 4 meV more in the first or 8 meV in the second, and that gain is counted. One that runs out of steps may have up to 50 meV left. The size correction (after Kumagai and Oba) uses a static permittivity of 8.2 to 8.4 by axis. Of two sites it is on the one that is lowest at a charge of 0, by 0.01 eV in PBEsol. Its other charges were started only there, and on another site its levels may differ.", "An electron that might trap itself beside it wasn't sought. Only the nearest neighbours are listed, so longer bonds may be left out.", "The remaining notes are on the crystal's structure and ground state.", "The gap in r²SCAN+rVV10 is typically 20 to 30% too narrow, by our tests."], "caution": "Some of these results are doubtful; see the notes after them.", "structure": {"cell": {"a": 4.272, "c": 30.034}, "sites": [["Mg", "4e", 0, 0, 0.4008], ["Cd", "2a", 0, 0, 0], ["Cd", "4e", 0, 0, 0.1984], ["Se", "2c", 0, 0.5, 0.25], ["Se", "4f", 0, 0.5, 0.0518], ["Se", "4f", 0, 0.5, 0.6466]], "relaxed_in": "r²SCAN+rVV10", "starting_structure": "a calculated one, made by putting other elements into a structure from the Materials Project or the Crystallography Open Database and relaxing it with the learned potential PET-OMat"}, "values": {"host_band_gap_eV": 2.25, "stable_charges": [0], "transition_levels": [], "formation_energy_with_fermi_level_at_valence_band_top_eV": {"0": 0.01}, "formation_energy_with_fermi_level_in_mid_gap_eV": 0.01, "growth_for_these_energies": {"favours_the_defect": "most", "chemical_potentials_from_elements_at_0_K_eV": {"Mg": -1.49, "Cd": 0.0}, "in_equilibrium_with": ["the phases into which the crystal would decompose, in its place", "solid CdSe from the Materials Project", "solid MgSe from the Materials Project"]}}, "ground_state": {"method": "r²SCAN+rVV10", "program": "our DFT code", "energy_above_hull_meV_per_atom": 12, "magnetic_order": "none"}, "notes_on_the_results": {"notes": ["Aligned by the mean electrostatic potential, HSE06's valence-band top lies 0.30 eV below r²SCAN+rVV10's, and its conduction-band bottom 0.19 eV above r²SCAN+rVV10's, whose gap is 1.77 eV with the supercell's settings. Unless it is said below, a deep level stays put while those edges move, so its depth changes by that edge's shift.", "The defect is neutral at every Fermi level, with no level in the gap.", "At a charge of 0, it has 4 Se at 2.58 Å, where Cd had 4 Se at 2.64 Å.", "These energies put the crystal 12 meV per atom above its competing phases of other formulas, which is within the functional's error, so it is taken as level with them, which narrows the chemical potentials' range or fixes them.", "With the Fermi level at the valence-band top, the formation energy is 1.15 eV at a charge of +2. By these runs that charge is never stable, and in a larger cell the defect may not keep it."], "on_the_method": {"known_error": "This sort of defect wasn't checked systematically, but donors' levels deeper than 0.1 eV were 0.4 eV from measured ones on average, and anion vacancies' 0.6 eV; formation energies were 0.5 eV off for Schottky and Frenkel pairs, nearly all in halides, and a like calculation of neutral oxygen vacancies was 0.8 eV off."}}, "run_times": {"this_property": ["Our DFT code, r²SCAN single point, 2 runs (10 atoms): 13 s (49 k-points) and 19 s (144 k-points) on 4 vCPUs (AMD EPYC).", "Our DFT code, r²SCAN single point with band energies, 2 runs (10 atoms, 49 k-points): 12 s (bands at 3 k-points) and 20 s (bands at 33 k-points) on 4 vCPUs (AMD EPYC).", "Our DFT code, HSE06 single point (10 atoms, 49 k-points): 53 s on 16 vCPUs (AMD EPYC).", "Our DFT code, r²SCAN single point with band energies (10 atoms, 81 k-points, bands at 4 k-points): 10 s on 4 vCPUs (Intel Xeon 6975P-C).", "Our DFT code, r²SCAN DFPT Γ-point phonons, permittivity and Born charges with their ground state (10 atoms, 81 k-points, further k-points of its own for the field's response): 3.2 min on 4 vCPUs (Intel Xeon 6975P-C).", "pydefect, finite-size charge corrections, 14 runs: 2 to 4 s each on 4 vCPUs (AMD EPYC), summing to 31 s.", "Its runs, timed or not, include those on the perfect crystal, and any on an element, but not those behind its hull of competing phases."]}}